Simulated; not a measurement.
{"formula": "Gd3Ni6Ga2", "space_group": "Im-3m", "property": "electric field gradients and quadrupole couplings", "method": {"name": "r²SCAN", "program": "our DFT code", "known_error": "In our tests on 74 crystals, none a known magnet or with a U, 83 quadrupole couplings lay typically 10% from the measured ones, but small ones can be far off, and in four salts with nearly degenerate d orbitals Fe's Mössbauer splittings were mostly 1.6 to 3 times too large."}, "notes": ["The gradients are for atoms at rest. Vzz is the tensor's principal value of largest size. A coupling is the size of eQVzz/h, for the isotope's tabulated quadrupole moment Q (Stone, IAEA, INDC(NDS)-0833, 2021).", "Spin–orbit coupling is left out, which can move the gradients at and beside Gd. In our tests it moved some heavy elements' by next to nothing, and Bi's in Bi₂Se₃ by over half.", "The gradient at Ni is less sure than the known error says. In our repeats of gradients over 0.3 × 10²¹ V/m² that passed our other checks, our DFT code's and VASP's sizes differed by over a quarter at 17 of 48 sites of Ni and 12 of 44 of Ir, against 4% of all others.", "The gradient at Gd is less sure than the known error says: in our tests on three metals, Gd's was 0.4 to 1.6 times the measured one.", "The gradients are those of the magnetic state, whose order, uneven filling of the orbitals or slight distortion can give a site a gradient or an asymmetry that the structure's symmetry forbids. Where it makes a site's atoms differ, the largest is given. An NQR line leaves out the hyperfine field of that order, which would split it.", "The remaining notes are on the crystal's structure and ground state.", "r²SCAN can choose the wrong magnetic order in a metal."], "caution": "Some of these results are doubtful; see the notes after them.", "values": {"sites": {"Gd": {"Vzz_1e21_V_per_m2": 14.7, "asymmetry": 0.0, "isotope": "155Gd", "quadrupole_coupling_size_MHz": 451, "highest_NQR_line_MHz": 226}, "Ni": {"Vzz_1e21_V_per_m2": -2.78, "asymmetry": 0.18, "isotope": "61Ni", "quadrupole_coupling_size_MHz": 10.9, "highest_NQR_line_MHz": 5.47}, "Ga": {"Vzz_1e21_V_per_m2": 5.65, "asymmetry": 0.0, "Vzz_axis": "along ⟨111⟩", "isotope": "69Ga", "quadrupole_coupling_size_MHz": 23.3, "highest_NQR_line_MHz": 11.7}}}, "structure": {"cell": {"a": 8.884}, "sites": [["Gd", "12e", 0.2927, 0, 0], ["Ni", "24h", 0, 0.3348, 0.3348], ["Ga", "8c", 0.25, 0.25, 0.25]], "relaxed_in": "r²SCAN", "starting_structure": "a calculated one from the Materials Project"}, "ground_state": {"method": "r²SCAN", "program": "our DFT code", "energy_above_hull_meV_per_atom": 0, "magnetic_order": "ferromagnetic", "kind_of_order_is_decided_in_this_method": false}, "notes_on_the_results": {"notes": ["Among the atoms of Ga, Vzz lies along 4 different directions.", "By Löwdin's projections, Ga's p orbital along the axis of Vzz holds 0.87 electrons, and the two across it 0.90 each on average. These counts move charge from anions to cations, so they compare only between sites with like neighbours, and to about 0.03 electron. In our tests an imbalance of under 0.2 electron followed the gradient poorly.", "At Gd and Ni, a coarser mesh of k-points may change the gradient by up to a quarter, or by 0.04 × 10²¹ V/m² where it is small.", "The remaining notes are on the crystal's structure and ground state.", "The magnetic order is undecided, since the lowest states are too close to rank with confidence."]}, "run_times": {"this_property": ["Our DFT code, r²SCAN single point with electric field gradients, 2 runs (22 atoms, spin-polarised): 64 s (7×7×7 k-mesh) and 82 s (500 k-points) on 16 vCPUs (AMD EPYC).", "Our DFT code, r²SCAN single point (22 atoms, 256 k-points, spin-polarised): 75 s on 16 vCPUs (AMD EPYC).", "Together these used 59 vCPU-minutes."]}}